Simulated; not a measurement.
{"formula": "CsHgF5", "space_group": "Imma", "property": "band gap", "method": {"name": "HSE06, without phonons or spin–orbit coupling", "program": "dft", "known_error": "In our tests on 27 semiconductors to which it gave under 1 eV, HSE06 missed the measured gap by 0.2 eV on average."}, "notes": ["HSE06 with spin–orbit coupling isn't set up here for magnets.", "Spin–orbit coupling, which is left out, may change this gap.", "Coordinates of k are in the reciprocal axes of the conventional cell.", "The remaining notes are on the crystal's structure and ground state.", "Without a U, r²SCAN can turn an insulating oxide or halide with moments into a metal.", "r²SCAN can give a metal moments that are too large, or that the real one lacks, and can choose the wrong order."], "caution": "Some of these results are doubtful; see the notes after them.", "values": {"band_gap_eV": 0.81, "gap_type": "indirect", "valence_top_at": "Γ", "conduction_bottom_at": "zone-boundary point k = (0, 1, 0)", "least_direct_gap_eV": 0.85, "least_direct_gap_at": "zone-boundary point k = (0, 1, 0)", "band_gap_with_spin_orbit_eV": null}, "structure": {"cell": {"a": 7.975, "b": 9.08, "c": 8.011}, "sites": [["Cs", "4e", 0, 0.25, 0.4535], ["Hg", "4a", 0, 0, 0], ["F", "4e", 0, 0.25, 0.0834], ["F", "8f", 0.2441, 0, 0], ["F", "8h", 0, 0.0481, 0.7636]], "relaxed_in": "r²SCAN", "starting_structure": "a calculated one from the Alexandria database"}, "ground_state": {"method": "r²SCAN", "program": "dft", "energy_above_hull_meV_per_atom": 8, "band_gap_eV": 0.0, "band_gap_with_spin_orbit_eV": 0.0, "magnetic_order": "ferromagnetic", "kind_of_order_is_decided_in_this_method": false}, "notes_on_the_results": {"notes": ["HSE06 loses the moments that r²SCAN has, so its result is for a state without any.", "The structure was relaxed as a metal's, since r²SCAN leaves it no gap.", "The remaining notes are on the crystal's structure and ground state.", "The magnetic order is undecided, since the lowest states are too close to rank with confidence."]}, "run_times": {"this_property": ["HSE06 single point with band energies, 2 runs (14 atoms, 4×4×4 k-mesh, spin-polarised): 39 s (bands at 4 k-points) and 63 s (bands at 2 k-points) on 16 vCPUs (AMD EPYC)."]}}